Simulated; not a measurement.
{"property": "adsorption energy", "adsorbate": "Htfac", "adsorbate_name": "trifluoroacetylacetone (enol)", "adsorbate_formula": "C5H5F3O2", "surface": "TiN(111), with a full layer of NH in the places of the next N", "series": ["Adsorption of the β-diketones on TiN(111), with a full layer of NH in the places of the next N, changing the end groups"], "definition": "The energy of the slab with one adsorbate, less those of the relaxed clean slab and the free adsorbate, so that a negative one means binding. It has no zero-point, thermal or spin–orbit term.", "method": "Plane-wave PAW DFT, with a dipole correction and Gaussian smearing of 0.2 eV, extrapolated to none. r²SCAN+rVV10 relaxed the slabs at a cutoff of 570 eV with a shifted 2×2 mesh, and their energies are single points with a shifted 3×3 mesh. rev-vdW-DF2 and vdW-DF2 each relaxed the lowest structure and its references again, with no search of its own (so a looser form may be lower in it) and with the slab scaled to its own lattice, at 510 eV (570 for vdW-DF2). The free adsorbate is in a box, at Γ with 0.01 eV of smearing, relaxed from a conformer that the learned potential OrbMol chose. The DFT code's cutoffs are the middle of a smooth edge, and its single points have its search for lower electronic states. The slab's runs have no spin.", "slab": "The slab was cut from the bulk crystal, with 7 atomic layers, of which 4 are Ti. The lowest 3 are held at the bulk's places. A held layer of O covers its back. Its cell has 48 Ti, 48 N, 12 H and 12 O, and one adsorbate on one side, which is 1.08 per nm².", "search": "The learned potential PET-MAD with D3 and another learned potential proposed poses from 240 starts and 48 further moves. DFT took a few steps in 10 trials, and went on to relax 4. The search was for the whole molecule, and didn't look for its reactions, whose products may lie much lower. Starts were put in contact, so a barrier may lie between the gas and a structure here.", "known_errors": "This sort of face wasn't checked against measurements. On others r²SCAN+rVV10 mostly bound small adsorbates too strongly, with mean errors of 23% for atoms, radicals and CO on bare metals, 31% for other molecules there and 41% on bare conducting compounds. Against the RPA on its own structures, on Cu, Ru, Mo and TiN, r²SCAN+rVV10 bound molecules more strongly by 0.42 eV on average (44%, in 38 cases), and atoms and radicals by 0.45 eV (12%, in 17). rev-vdW-DF2 did so by 21% and 13%. In 70 random cases, two searches that were at least as thorough as this one differed by over 0.05 eV in five (by up to 1.2 eV, or about 50%), and in a sixth only one of them found a minimum with the molecule whole. So a lower structure is missed in a few per cent or more. In 25 cases, 1.3 to 2 times the area moved the energy by 0.02 eV on average (1%), and 0.19 at most. On ten metallic faces two more held layers moved CO's and O's energies by 0.06 eV on average (2%), and by 0.13 at most.", "notes": ["The full, ordered layer is an idealised ending.", "Relaxed again without the slab, the molecule ended 0.06 eV below its first form in r²SCAN+rVV10, and the energies count from that lower one, which needn't be the lower in the other functionals."], "adsorption_energy_eV": {"r²SCAN+rVV10": -0.71, "rev-vdW-DF2": -0.62, "vdW-DF2": -0.67}, "agreement": "The 3 functionals agree on the sign. They span 0.09 eV, or 13% of r²SCAN+rVV10's value.", "in_r²SCAN+rVV10": {"geometry": {"about": "A bond here is a distance within 0.4 Å of the sum of two covalent radii, or 0.3 Å with H.", "binding": "No atom of it is within bonding distance of the surface, and it has no ordinary hydrogen bond. Within the adsorbate 1 O–H bond opened and 1 O–H bond formed.", "pair_that_comes_nearest_to_a_bond_ang": {"adsorbate O to surface H": 2.34}, "height_of_its_lowest_F_over_the_outermost_N_ang": 2.92, "largest_move_in_the_slab_but_for_H_ang": {"Ti": 0.03}, "shortest_distance_to_its_periodic_images_ang": 4.71}, "parts_of_the_energy_eV": {"straining_the_slab": 0.03, "straining_the_adsorbate": 0.03, "between_its_periodic_images_without_the_slab": -0.04, "joining_the_two_in_those_shapes": -0.73}, "rVV10's_term_within_the_whole_eV": -0.45, "bader_charges_e": {"net_on_the_adsorbate's_atoms": -0.21}, "dipole_of_the_free_adsorbate_debye": 4.21, "work_function_clean_and_covered_eV": [2.49, 3.19], "other_relaxed_structures": [{"binding": "No atom of it is within bonding distance of the surface. It accepts 1 hydrogen bond. Within the adsorbate 1 O–H bond opened and 1 O–H bond formed.", "energy_from_the_same_zero_eV": -0.69}, {"binding": "No atom of it is within bonding distance of the surface. It accepts 1 hydrogen bond.", "energy_from_the_same_zero_eV": -0.63}, {"binding": "No atom of it is within bonding distance of the surface, and it has no ordinary hydrogen bond.", "energy_from_the_same_zero_eV": -0.62}], "structure": {"about": "In Å, from the slab's nearest atom, with z along the outward normal.", "cell_ang": [[10.347, 0.0, 0.0], [-5.174, 8.961, 0.0], [0.0, 0.0, 31.0]], "adsorbate": ["C 0.89 -1.84 2.28", "C 1.52 -3.18 2.22", "O 2.84 -3.16 2.06", "C 0.84 -4.38 2.33", "C 1.56 -5.60 2.26", "O 2.80 -5.69 2.06", "C 0.80 -6.90 2.54", "F 0.80 -7.18 3.85", "F -0.49 -6.83 2.15", "F 1.36 -7.94 1.90", "H 1.06 -1.32 1.34", "H -0.18 -1.92 2.46", "H 1.35 -1.25 3.07", "H -0.23 -4.38 2.48", "H 3.13 -4.13 2.04"], "nearest_atoms_of_the_slab": ["H 0.00 0.00 0.00", "H 2.69 -4.64 -0.03", "H 2.77 -1.63 -0.01", "H 0.02 -6.02 -0.01", "H 2.67 -7.48 -0.01", "H 0.07 -3.14 0.00", "H 0.08 -9.02 0.00", "N 0.07 -0.06 -1.01", "N 2.66 -1.56 -1.01", "H -2.50 -7.53 0.00", "N 0.07 -3.05 -1.01", "H 5.21 -3.05 0.00", "N 2.66 -4.55 -1.03", "H 5.18 -6.05 0.00", "N 2.66 -7.53 -1.02", "N 0.08 -6.03 -1.02", "N 0.07 -9.03 -1.01", "H -2.53 -4.57 0.00", "Ti 0.94 -1.55 -2.06", "H -2.54 -1.54 0.00", "N -2.51 -7.53 -1.02", "N 5.24 -3.05 -1.01"]}}, "as_the_other_functionals_relaxed_it": {"rev-vdW-DF2": {"lattice_longer_by_percent": 0.1, "binding": "No atom of it is within bonding distance of the surface. It accepts 1 hydrogen bond. Within the adsorbate 1 O–H bond opened and 1 O–H bond formed.", "distance_from_its_F_to_H_ang": 2.26}, "vdW-DF2": {"lattice_longer_by_percent": 2.5, "binding": "No atom of it is within bonding distance of the surface. It accepts 1 hydrogen bond. Within the adsorbate 1 O–H bond opened and 1 O–H bond formed.", "distance_from_its_F_to_H_ang": 2.28}}, "orbital_levels_from_the_vacuum_eV": {"about": "An empty level within 1.2 eV of the vacuum is left out.", "r²SCAN+rVV10": {"free_adsorbate": {"highest_filled": -6.85, "lowest_empty": -3.05}}}, "runs_below": "They are those on the slab with its adsorbate, and any that ran out of memory. The references' had like inputs, and are left out with their warnings. The first steps were stopped after six on purpose, which the DFT code can call a failure.", "run_times": ["relaxations with a learned potential, and not DFT (135 atoms): 44 s on one shared H100.", "search for poses with the learned potential PET-MAD-S 1.6.0 and D3 (135 atoms): 1,572 s on 16 vCPUs (AMD EPYC).", "r²SCAN+rVV10 first steps from several poses in the DFT code, 3 runs (135 atoms): 798 to 2,199 s each on 8 vCPUs (AMD EPYC, Intel Xeon).", "r²SCAN+rVV10 relaxation, 4 runs (135 atoms): 450 to 1,022 s each on 8 vCPUs (AMD EPYC, Intel Xeon).", "run in the DFT code that needed more memory, 2 runs: 398 to 1,463 s each on 8 vCPUs (AMD EPYC, Intel Xeon).", "r²SCAN+rVV10 single point (135 atoms): 842 s on 16 vCPUs (Intel Xeon).", "r²SCAN+rVV10 single point, 3 runs (135 atoms): 496 to 2,069 s each on 8 vCPUs (AMD EPYC, Intel Xeon).", "rev-vdW-DF2 relaxation (135 atoms): 1,386 s on 8 vCPUs (Intel Xeon).", "rev-vdW-DF2 single point (135 atoms): 274 s on 8 vCPUs (Intel Xeon).", "vdW-DF2 relaxation (135 atoms): 995 s on 8 vCPUs (Intel Xeon).", "vdW-DF2 single point (135 atoms): 74 s on 16 vCPUs (AMD EPYC)."]}